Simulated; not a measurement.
{"material": "amorphous SiO₂/largely crystalline HfO₂ with an oxide layer of 75% Rb and 25% Ga", "family": "dipole layers between amorphous silica and largely crystalline hafnia", "design": {"dopant": "Ga", "codopant": "Rb", "share": 75}, "added_cations_1e14_per_cm2": {"Ga": 1.81, "Rb": 5.44}, "method": "Learned potentials made this structure. NEP89 quenched the two films, and PET-MAD relaxed them, and then, with every mass set to 25 u, melted the middle of the stack at 5000 K, held it at 3200 K for 4.5 ps, cooled it to 1400 K in 9 ps and then to 100 K, and relaxed it. r²SCAN at 500 eV (PAW, Γ point, dipole correction) then relaxed it for up to 12 steps, towards 0.12 eV/Å. Atoms tagged 0 stayed where the potentials put them, and those tagged 2 moved as one body. The undoped stacks' and crystalline oxides' values were calculated beforehand in the DFT code, with the same PAW files. A threshold shift is the vacuum step of a blank, which is the same stack with a layer of HfO₂, less this stack's.", "check_against_measurements": "This method missed its check: for six elements, differences between mean shifts were 0.32 V off, where 0.25 was allowed and predicting no change gives 0.44. That supports a large change's direction, and not its size. The other quantities are unchecked. No measured shift was compared for Ga. No measured shift was compared for Rb.", "limits": "There is no silicon channel, gate metal or fixed charge, and the layer was put at the interface by hand. The potentials have no explicit long-range electrostatics. PET-MAD's energies favour large dipoles more than r²SCAN's do, so it probably exaggerates differences between layers. The slab's free faces can set its gap. The melt's height is fixed by an assumed volume for each oxide, which the added thickness mostly repeats.", "note": "This is one small glass. Its step scatters from glass to glass by 0.6 to 1.2 V, depending on the layer, so only the mean of many is a prediction. A state's shares are as the DFT code divides it among the atoms, and another division would give other shares.", "zero_of_the_shifts": "The blank only adds HfO₂ to HfO₂, which should shift nothing, yet its vacuum step lies 0.26 ± 0.05 V from that of the stack with no layer, for an unknown cause. So the zero of these shifts is unsure by about that much, and those from the blank were mostly more negative than the measured ones.", "threshold_shift_of_all_cells_V": {"mean": -1.394, "standard_error": 0.114, "cells": 125, "mean_from_the_stack_with_no_layer": -1.127}, "r2SCAN": {"vacuum_step_hafnia_less_silica_eV": 0.72, "slab_gap_eV": 3.12, "highest_filled_state_shares": {"O": 0.91, "Si": 0.0, "Hf": 0.0, "Rb": 0.05, "Ga": 0.04}, "lowest_empty_state_shares": {"O": 0.66, "Si": 0.25, "Hf": 0.01, "Rb": 0.07, "Ga": 0.01}, "threshold_shift_V": -2.244, "largest_force_left_eV_per_angstrom": 0.1, "dopants": {"Ga": {"effective_coordination_number": 3.78, "oxygen_bond_angstrom": 1.848, "share_of_its_oxygens_on_Si": 0.14, "share_of_its_oxygens_on_Hf": 0.71}, "Rb": {"effective_coordination_number": 5.28, "oxygen_bond_angstrom": 2.914, "share_of_its_oxygens_on_Si": 0.61, "share_of_its_oxygens_on_Hf": 0.36}}, "Si_O_Si_bridges": 46, "oxygens_on_one_Si": 4, "O_O_bonds": 0}, "structure_from_the_learned_potentials": {"cell_angstrom": [10.5, 10.5, 29.0], "elements": "O Si Si O O O Si O O O O Si O Si Si O Si Si O O O Si Si O O O O O O O O O Si O O O Si Si O O O Si O O O O Si O Si O Si O O O O Si O O Si Si O O Si Si O O Si O Si O O O Hf O O Hf O O Hf O O O Hf Hf Hf O O Hf O O Hf O O Hf O O O Hf O O O O O O Hf Hf O O O O O O O O O O O Hf Hf O O O O O O Hf Hf O O Hf O O Hf Hf Hf O O O O Hf O Hf Hf Hf Rb Rb O Rb O O Ga Ga Rb O O Rb Rb O", "tags": "11011110011110101111101110110111100101000000001100000110011111001001000012212211222112212211122211111112211121121222122111212212221122222111122111111111111111", "positions_angstrom": [[1.524, 2.537, 9.509], [1.837, 8.109, 9.328], [0.545, 3.571, 8.765], [3.603, 3.022, 12.161], [10.328, 4.435, 9.929], [8.562, 2.593, 11.591], [5.018, 2.503, 11.795], [4.433, 6.752, 5.178], [5.133, 9.379, 5.674], [8.345, 9.666, 10.544], [4.874, 5.535, 9.443], [9.598, 5.623, 10.726], [9.148, 0.447, 12.851], [8.955, 9.348, 6.815], [5.508, 10.18, 13.222], [5.259, 4.156, 5.234], [0.385, 7.915, 11.965], [8.447, 9.673, 12.173], [1.527, 8.247, 12.944], [2.503, 0.524, 10.875], [8.382, 5.173, 11.73], [8.358, 6.497, 8.068], [3.708, 9.926, 10.938], [5.54, 1.218, 12.714], [0.658, 2.047, 12.086], [4.256, 7.725, 7.615], [8.894, 6.592, 9.599], [0.166, 6.284, 11.716], [6.817, 6.023, 7.992], [5.328, 9.937, 14.79], [9.36, 8.372, 12.479], [6.938, 9.46, 12.755], [5.862, 0.848, 9.325], [9.848, 2.943, 7.791], [9.446, 10.3, 8.029], [4.235, 9.479, 12.416], [4.066, 5.213, 5.612], [1.171, 1.45, 10.674], [5.896, 3.523, 7.644], [5.955, 1.586, 5.719], [10.474, 4.151, 5.501], [6.244, 3.152, 6.098], [1.408, 8.662, 7.852], [2.59, 8.597, 5.611], [10.284, 9.016, 5.889], [8.441, 7.936, 7.388], [7.557, 3.818, 11.333], [10.281, 0.792, 10.122], [6.064, 0.06, 6.332], [7.864, 3.404, 5.912], [1.165, 8.214, 6.318], [2.559, 4.74, 5.164], [1.379, 4.453, 7.668], [7.487, 1.075, 9.236], [9.699, 2.749, 14.132], [1.242, 4.994, 6.116], [0.971, 6.608, 6.147], [2.433, 6.57, 9.136], [9.622, 2.038, 12.751], [8.903, 0.268, 9.472], [5.185, 10.182, 10.246], [7.182, 4.144, 9.774], [9.262, 3.897, 6.576], [3.867, 6.323, 8.405], [3.169, 8.708, 10.039], [5.434, 0.229, 7.832], [4.122, 8.143, 6.017], [0.613, 8.336, 10.348], [6.134, 4.733, 8.706], [9.126, 5.378, 7.218], [7.634, 10.082, 6.175], [3.843, 5.244, 7.211], [3.852, 2.392, 18.604], [5.607, 7.738, 22.019], [5.605, 10.461, 21.825], [0.349, 2.384, 18.604], [9.106, 7.737, 22.017], [7.358, 5.251, 23.78], [0.339, 7.629, 18.336], [7.358, 3.821, 19.984], [9.109, 10.461, 21.826], [0.356, 2.81, 23.83], [9.106, 3.958, 23.407], [9.094, 5.008, 19.671], [7.363, 2.392, 18.598], [3.855, 5.252, 23.78], [9.104, 2.487, 22.017], [3.855, 7.655, 18.502], [3.855, 8.06, 23.832], [7.356, 2.81, 23.836], [9.1, 10.168, 19.644], [9.101, 1.092, 18.188], [0.351, 3.836, 19.975], [9.108, 9.207, 23.409], [0.357, 8.06, 23.832], [0.357, 0.002, 23.783], [7.317, 9.088, 19.729], [2.117, 4.974, 19.668], [5.616, 6.409, 18.269], [9.173, 8.826, 18.028], [7.39, 6.344, 20.131], [0.39, 6.348, 20.045], [0.349, 1.13, 20.169], [0.355, 5.252, 23.78], [2.107, 3.957, 23.407], [7.421, 7.602, 18.233], [3.831, 6.355, 20.165], [2.102, 1.078, 18.201], [7.356, 0.0, 23.783], [3.86, 1.138, 20.168], [0.655, 7.381, 16.35], [9.108, 5.211, 21.823], [3.87, 3.842, 19.973], [2.107, 10.46, 21.826], [5.607, 5.212, 21.824], [5.607, 2.487, 22.02], [7.354, 1.111, 20.166], [5.607, 3.958, 23.407], [7.356, 6.623, 22.307], [5.617, 3.611, 18.101], [2.285, 6.224, 18.079], [9.1, 3.552, 18.125], [2.107, 2.486, 22.018], [5.455, 9.001, 17.939], [3.856, 2.811, 23.833], [3.856, 1.371, 22.308], [5.634, 5.021, 19.703], [7.357, 8.059, 23.834], [2.105, 5.211, 21.824], [2.106, 9.207, 23.408], [5.609, 1.175, 18.213], [3.906, 9.119, 19.966], [0.355, 6.622, 22.306], [5.607, 9.208, 23.409], [0.355, 1.372, 22.307], [2.106, 7.738, 22.016], [3.856, 0.001, 23.784], [0.322, 9.117, 19.913], [2.099, 3.515, 18.146], [2.091, 10.178, 19.69], [2.113, 8.758, 18.239], [7.355, 1.372, 22.309], [3.856, 6.623, 22.306], [5.607, 10.234, 19.649], [9.673, 5.338, 15.076], [6.352, 7.518, 10.851], [3.9, 7.592, 16.336], [2.92, 5.683, 12.354], [7.018, 7.7, 16.232], [2.605, 5.192, 15.033], [5.448, 8.628, 16.058], [2.274, 6.585, 16.043], [5.367, 5.151, 15.707], [5.278, 2.146, 10.15], [6.171, 3.677, 12.13], [2.174, 2.558, 14.449], [9.955, 9.671, 15.385], [9.047, 6.302, 18.119]]}, "structure_after_r2SCAN": {"cell_angstrom": [10.5, 10.5, 29.0], "elements": "O Si Si O O O Si O O O O Si O Si Si O Si Si O O O Si Si O O O O O O O O O Si O O O Si Si O O O Si O O O O Si O Si O Si O O O O Si O O Si Si O O Si Si O O Si O Si O O O Hf O O Hf O O Hf O O O Hf Hf Hf O O Hf O O Hf O O Hf O O O Hf O O O O O O Hf Hf O O O O O O O O O O O Hf Hf O O O O O O Hf Hf O O Hf O O Hf Hf Hf O O O O Hf O Hf Hf Hf Rb Rb O Rb O O Ga Ga Rb O O Rb Rb O", "tags": "11011110011110101111101110110111100101000000001100000110011111001001000012212211222112212211122211111112211121121222122111212212221122222111122111111111111111", "positions_angstrom": [[1.539, 2.553, 9.506], [1.844, 8.114, 9.325], [0.545, 3.571, 8.765], [3.587, 2.951, 12.083], [10.338, 4.449, 9.925], [8.536, 2.612, 11.56], [5.033, 2.527, 11.728], [4.433, 6.752, 5.178], [5.133, 9.379, 5.674], [8.388, 9.655, 10.524], [4.871, 5.531, 9.44], [9.608, 5.641, 10.723], [9.153, 0.484, 12.817], [8.955, 9.348, 6.815], [5.572, 10.256, 13.153], [5.259, 4.156, 5.234], [0.416, 7.947, 11.926], [8.481, 9.688, 12.158], [1.607, 8.335, 12.819], [2.456, 0.508, 10.851], [8.388, 5.195, 11.72], [8.358, 6.497, 8.068], [3.681, 9.94, 10.945], [5.659, 1.276, 12.605], [0.639, 2.084, 12.08], [4.256, 7.725, 7.615], [8.9, 6.601, 9.592], [0.178, 6.315, 11.701], [6.817, 6.023, 7.992], [5.462, 10.08, 14.721], [9.412, 8.406, 12.475], [6.954, 9.466, 12.669], [5.855, 0.863, 9.314], [9.848, 2.943, 7.791], [9.446, 10.3, 8.029], [4.258, 9.557, 12.415], [4.066, 5.213, 5.612], [1.162, 1.478, 10.678], [5.896, 3.523, 7.644], [5.955, 1.586, 5.719], [10.474, 4.151, 5.501], [6.244, 3.152, 6.098], [1.408, 8.662, 7.852], [2.59, 8.597, 5.611], [10.284, 9.016, 5.889], [8.441, 7.936, 7.388], [7.555, 3.85, 11.314], [10.268, 0.851, 10.098], [6.064, 0.06, 6.332], [7.864, 3.404, 5.912], [1.165, 8.214, 6.318], [2.559, 4.74, 5.164], [1.379, 4.453, 7.668], [7.483, 1.062, 9.227], [9.642, 2.826, 14.098], [1.242, 4.994, 6.116], [0.971, 6.608, 6.147], [2.431, 6.572, 9.123], [9.598, 2.082, 12.735], [8.908, 0.276, 9.467], [5.144, 10.223, 10.228], [7.213, 4.159, 9.745], [9.262, 3.897, 6.576], [3.867, 6.323, 8.405], [3.174, 8.7, 10.047], [5.434, 0.229, 7.832], [4.122, 8.143, 6.017], [0.593, 8.339, 10.299], [6.134, 4.733, 8.706], [9.126, 5.378, 7.218], [7.634, 10.082, 6.175], [3.843, 5.244, 7.211], [4.152, 2.407, 18.226], [5.906, 7.764, 21.642], [5.904, 10.487, 21.449], [0.643, 2.414, 18.244], [9.405, 7.763, 21.641], [7.657, 5.277, 23.403], [0.621, 7.66, 18.009], [7.654, 3.841, 19.593], [9.408, 10.487, 21.449], [0.654, 2.837, 23.453], [9.405, 3.984, 23.03], [9.39, 5.023, 19.306], [7.662, 2.413, 18.209], [4.154, 5.278, 23.404], [9.403, 2.513, 21.641], [4.137, 7.671, 18.17], [4.154, 8.086, 23.456], [7.655, 2.836, 23.459], [9.393, 10.203, 19.28], [9.415, 1.121, 17.807], [0.651, 3.856, 19.612], [9.406, 9.234, 23.032], [0.656, 8.086, 23.455], [0.656, 0.028, 23.406], [7.615, 9.114, 19.395], [2.411, 4.986, 19.304], [5.899, 6.415, 17.905], [9.452, 8.857, 17.673], [7.682, 6.369, 19.747], [0.689, 6.367, 19.68], [0.651, 1.15, 19.79], [0.654, 5.278, 23.404], [2.406, 3.984, 23.03], [7.705, 7.633, 17.916], [4.118, 6.366, 19.793], [2.387, 1.102, 17.806], [7.655, 0.026, 23.406], [4.145, 1.159, 19.782], [0.913, 7.396, 16.009], [9.407, 5.237, 21.446], [4.164, 3.855, 19.586], [2.406, 10.486, 21.449], [5.906, 5.238, 21.448], [5.906, 2.513, 21.643], [7.662, 1.142, 19.778], [5.906, 3.984, 23.03], [7.655, 6.649, 21.93], [5.91, 3.624, 17.717], [2.563, 6.253, 17.723], [9.408, 3.591, 17.75], [2.406, 2.512, 21.641], [5.776, 8.985, 17.638], [4.155, 2.837, 23.456], [4.155, 1.397, 21.932], [5.925, 5.028, 19.328], [7.656, 8.086, 23.458], [2.404, 5.238, 21.447], [2.406, 9.234, 23.031], [5.908, 1.181, 17.846], [4.192, 9.143, 19.61], [0.654, 6.648, 21.929], [5.906, 9.234, 23.032], [0.654, 1.398, 21.931], [2.405, 7.764, 21.639], [4.155, 0.028, 23.407], [0.613, 9.141, 19.551], [2.39, 3.545, 17.755], [2.384, 10.211, 19.319], [2.4, 8.789, 17.876], [7.654, 1.398, 21.932], [4.155, 6.649, 21.93], [5.9, 10.264, 19.302], [9.575, 5.518, 15.058], [6.327, 7.53, 10.867], [4.173, 7.608, 16.0], [2.944, 5.621, 12.123], [7.302, 7.69, 15.875], [2.89, 5.25, 14.698], [5.732, 8.62, 15.791], [2.535, 6.62, 15.731], [5.62, 5.134, 15.353], [5.294, 2.196, 10.081], [6.138, 3.75, 12.063], [2.197, 2.721, 14.484], [10.554, 9.827, 15.193], [9.343, 6.334, 17.766]]}, "run_times": ["melt and quench of 2 cells with the learned potential PET-MAD, 64 runs (158 atoms): 2,617 to 5,335 s each on 4 vCPUs (AMD EPYC, Intel Xeon).", "r²SCAN relaxation, 125 runs (158 atoms): 124 to 1,173 s each on 16 vCPUs (AMD EPYC, Intel Xeon).", "HSE06 single point, 4 runs (158 atoms): 615 to 832 s each on 16 vCPUs (Intel Xeon)."]}